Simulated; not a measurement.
{"formula": "Gd2Mo2O7", "space_group": "I4_1/a", "property": "Bader charges", "method": {"name": "r²SCAN+U (U = 2.7 eV on Mo), with Bader's analysis of the density", "program": "our DFT code", "known_error": "In our tests on over 100 crystals, our DFT code's and VASP's mean charges of an element differed by 0.01 e in the median, and by about 0.3 e at most, in perchlorates, where our DFT code's match a calculation with all the electrons."}, "notes": ["Sites are numbered by element in the order of the structure's list, and are given only where an element's atoms differ by 0.05 e or more.", "A Bader charge is not an oxidation state: in a salt it's usually smaller, and in an alloy it also counts how the atoms share the space.", "Our own script averages the atoms' charges, and gives any maximum of the density on a bond between two like atoms of a non-metal or metalloid to those atoms.", "The remaining notes are on the crystal's structure and ground state.", "The gap in r²SCAN+U may be too narrow, but a U on Mo or W can also open a gap in a crystal that is really a metal.", "r²SCAN+U can choose the wrong magnetic order, or give one to a crystal that really has none.", "With a U, an order of the d orbitals can distort a crystal far more than it really does."], "caution": "The crystal's structure or ground state is in some doubt; see the notes after the results.", "values": {"mean_charges_e": {"Gd": 2.19, "Mo": 2.37, "O": -1.3}, "charges_of_unlike_sites_e": {"O1": -1.39, "O2": -1.29, "O3": -1.29}, "mean_basin_volumes_Å3": {"Gd": 14.2, "Mo": 10.9, "O": 12.8}}, "structure": {"origin_choice": 2, "cell": {"a": 7.346, "c": 10.361}, "sites": [["Gd", "8c", 0, 0, 0], ["Mo", "8d", 0, 0, 0.5], ["O", "4a", 0, 0.25, 0.125], ["O", "8e", 0, 0.25, 0.4153], ["O", "16f", 0.2086, 0.0366, 0.6328]], "relaxed_in": "r²SCAN+U (U = 2.7 eV on Mo)", "starting_structure": "a calculated one from the Materials Project"}, "ground_state": {"method": "r²SCAN+U", "program": "our DFT code", "energy_above_hull_meV_per_atom": 0, "magnetic_order": "ferromagnetic"}, "notes_on_the_results": {"notes": ["The remaining notes are on the crystal's structure and ground state.", "The crystal's relaxation began in space group Fd-3m with 22 atoms in the primitive cell, and didn't keep that symmetry.", "One compound that might be among its lowest competing phases, Gd₄Mo₄O₁₁ (from the Materials Project, space group Pbam, with 76 atoms in its primitive cell), went uncalculated, so the energy above the hull may be too low."]}, "run_times": {"this_property": ["Our DFT code, r²SCAN+U single point with Bader charges (22 atoms, 5×5×5 k-mesh, spin-polarised): 42 s on 16 vCPUs (Intel Xeon)."]}}